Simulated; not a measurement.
{"formula": "K2RhF6", "space_group": "P-3m1", "property": "band gap and magnetic moments under pressure", "method": {"name": "r²SCAN, from cells of slightly less and more volume with the shape and atoms relaxed, at 0 K", "program": "dft", "known_error": "In our tests of r²SCAN on nine mostly stiff crystals without moments, the gap's dE/d ln V was on average 1.0 eV from the measured one and its dE/dP 7 meV per GPa, though a soft crystal's error per GPa can be many times that, and those tests say nothing of a magnet's slopes."}, "notes": ["The remaining notes are on the crystal's structure and ground state.", "r²SCAN can choose the wrong magnetic order, or give one to a crystal that really has none."], "caution": "Some of these results are doubtful; see the notes after them.", "structure": {"cell": {"a": 5.716, "c": 4.61}, "sites": [["K", "2d", "1/3", "2/3", 0.286], ["Rh", "1a", 0, 0, 0], ["F", "6i", 0.1618, 0.8382, 0.7707]], "relaxed_in": "r²SCAN", "starting_structure": "a calculated one from the Materials Project"}, "values": {"gap_slope_with_pressure_meV_per_GPa": -16.9, "gap_slope_with_log_volume_eV": 0.56, "least_direct_gap_slope_with_log_volume_eV": 0.3, "log_moment_slope_with_log_volume": 0.05, "hydrostatic_bulk_modulus_GPa": 32.9}, "ground_state": {"method": "r²SCAN", "program": "dft", "energy_above_hull_meV_per_atom": 0, "band_gap_eV": 0.42, "magnetic_order": "antiferromagnetic"}, "notes_on_the_results": {"notes": ["With 2% less and more volume (steps of 0.02 in ln V), and the shape and atoms relaxed, in the same magnetic order, the pressure changes by +0.70 and −0.61 GPa, which is a bulk modulus of 32.9 GPa. Each 1% of volume changes a by 0.28% and c by 0.44%.", "The r²SCAN gap changes by −11 meV when squeezed and by +11 meV when stretched, so dE/d ln V is 0.56 eV and dE/dP is −16.9 meV per GPa.", "The least direct gap changes by −6 meV when squeezed and by +6 meV when stretched, so its dE/d ln V is 0.30 eV and its dE/dP is −9.1 meV per GPa.", "The integral of the spin density's size, which is 0.12 μB per atom, changes by −0.12% when squeezed and by +0.10% when stretched, so d ln m/d ln V is 0.05.", "In this method a strain lowers the structure's energy, so it is mechanically unstable, and these results are for it with its symmetry kept.", "A slope of under 1 eV in the volume is within the method's error, so even its sign is unsure.", "The remaining notes are on the crystal's structure and ground state.", "Learned potentials relaxed some other structures of this formula and put them higher, and DFT didn't calculate them, so one may still be lower.", "Without a U, the gap in r²SCAN of a compound with moments on an open d shell can be several times too narrow.", "The ground state leaves out spin–orbit coupling, which is strong on Rh, and can change or remove the moments, and with them the order and any gap."]}, "run_times": {"this_property": ["r²SCAN relaxation in a fixed cell, 5 runs (18 atoms, 196 k-points, spin-polarised): from 12 s (1 step) to 17 s (4 steps) on 16 vCPUs (AMD EPYC), summing to 76 s.", "r²SCAN single point with band energies, 3 runs (18 atoms, 196 k-points, bands at 36 k-points, spin-polarised): 14 to 15 s each on 16 vCPUs (AMD EPYC), summing to 44 s.", "Together these used 32 vCPU-minutes."]}}